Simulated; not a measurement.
{"material": "amorphous SiO₂/largely crystalline HfO₂ with an oxide layer of 50% Y and 50% Zr", "family": "dipole layers between amorphous silica and largely crystalline hafnia", "design": {"dopant": "Y", "codopant": "Zr", "share": 50}, "added_cations_1e14_per_cm2": {"Y": 3.63, "Zr": 3.63}, "method": "Learned potentials made this structure. NEP89 quenched the two films, and PET-MAD relaxed them, and then, with every mass set to 25 u, melted the middle of the stack at 5000 K, held it at 3200 K for 4.5 ps, cooled it to 1400 K in 9 ps and then to 100 K, and relaxed it. r²SCAN at 500 eV (PAW, Γ point, dipole correction) then relaxed it for up to 12 steps, towards 0.12 eV/Å. Atoms tagged 0 stayed where the potentials put them, and those tagged 2 moved as one body. The undoped stacks' and crystalline oxides' values were calculated beforehand in the DFT code, with the same PAW files. A threshold shift is the vacuum step of a blank, which is the same stack with a layer of HfO₂, less this stack's.", "check_against_measurements": "This method missed its check: for six elements, differences between mean shifts were 0.32 V off, where 0.25 was allowed and predicting no change gives 0.44. That supports a large change's direction, and not its size. The other quantities are unchecked. Measured with Y alone, in other stacks: −0.14 V for 0.1 nm of its oxide, and −0.22 V for 0.7 nm (Zheng et al., IEEE Transactions on Electron Devices, 2022). No measured shift was compared for Zr.", "limits": "There is no silicon channel, gate metal or fixed charge, and the layer was put at the interface by hand. The potentials have no explicit long-range electrostatics. PET-MAD's energies favour large dipoles more than r²SCAN's do, so it probably exaggerates differences between layers. The slab's free faces can set its gap. The melt's height is fixed by an assumed volume for each oxide, which the added thickness mostly repeats.", "note": "This is one small glass. Its step scatters from glass to glass by 0.6 to 1.2 V, depending on the layer, so only the mean of many is a prediction. A state's shares are as the DFT code divides it among the atoms, and another division would give other shares.", "zero_of_the_shifts": "The blank only adds HfO₂ to HfO₂, which should shift nothing, yet its vacuum step lies 0.26 ± 0.05 V from that of the stack with no layer, for an unknown cause. So the zero of these shifts is unsure by about that much, and those from the blank were mostly more negative than the measured ones.", "threshold_shift_of_all_cells_V": {"mean": -0.286, "standard_error": 0.068, "cells": 128, "mean_from_the_stack_with_no_layer": -0.021}, "r2SCAN": {"vacuum_step_hafnia_less_silica_eV": -1.99, "slab_gap_eV": 3.621, "highest_filled_state_shares": {"O": 0.94, "Si": 0.01, "Hf": 0.01, "Zr": 0.02, "Y": 0.02}, "lowest_empty_state_shares": {"O": 0.42, "Si": 0.0, "Hf": 0.58, "Zr": 0.0, "Y": 0.0}, "threshold_shift_V": 0.984, "largest_force_left_eV_per_angstrom": 0.091, "dopants": {"Y": {"effective_coordination_number": 5.25, "oxygen_bond_angstrom": 2.245, "share_of_its_oxygens_on_Si": 0.64, "share_of_its_oxygens_on_Hf": 0.41}, "Zr": {"effective_coordination_number": 5.77, "oxygen_bond_angstrom": 2.12, "share_of_its_oxygens_on_Si": 0.38, "share_of_its_oxygens_on_Hf": 0.62}}, "Si_O_Si_bridges": 40, "oxygens_on_one_Si": 16, "O_O_bonds": 0}, "structure_from_the_learned_potentials": {"cell_angstrom": [10.5, 10.5, 29.0], "elements": "O Si O Si O O O O O O Si O Si O O O O Si O Si O O O Si O O Si O O O O Si Si Si O O Si O Si O O O O O O O Si Si Si O Si O Si Si O Si O O O O Si O Si Si O O O O O O Si O O Hf O O Hf Hf Hf Hf O Hf O O Hf O Hf Hf Hf Hf O Hf O O O Hf O O Hf Hf O O O O O O O O O O O Hf Hf O O O O O Hf O Hf Hf O Hf Hf O O O Hf O O O O O O O Hf O O O O O O O Zr Y Zr O O O O Zr O Y O O O O O Y O Zr Y O O O", "tags": "0111001110100100101001000110011000001110001100011101000001111011111110112112122221121222211112211221122221221212112122212112111222211211111212111111111111111111111111", "positions_angstrom": [[3.092, 1.121, 7.532], [0.445, 9.333, 10.434], [5.561, 5.823, 9.368], [6.403, 3.456, 11.913], [2.183, 6.984, 5.741], [3.866, 6.94, 7.782], [1.953, 2.194, 9.63], [10.04, 8.48, 9.39], [3.364, 1.216, 11.638], [9.058, 6.115, 8.45], [4.682, 1.023, 12.618], [5.565, 9.463, 7.374], [1.804, 0.98, 8.498], [10.481, 6.217, 10.541], [3.583, 2.873, 5.718], [0.832, 9.074, 6.38], [9.072, 1.696, 10.213], [8.568, 6.41, 6.94], [1.58, 10.165, 9.558], [7.041, 9.083, 7.936], [3.903, 4.361, 8.015], [2.364, 6.34, 12.747], [1.005, 6.893, 8.053], [4.42, 4.039, 6.501], [9.868, 6.897, 6.05], [3.531, 4.592, 14.41], [8.348, 2.5, 13.961], [9.535, 0.22, 5.372], [8.294, 2.97, 8.001], [0.72, 1.728, 11.876], [5.309, 2.576, 12.708], [8.001, 0.454, 5.904], [0.483, 0.132, 6.106], [3.167, 1.306, 5.927], [6.786, 10.088, 5.166], [8.024, 4.979, 6.317], [2.384, 4.771, 13.275], [5.814, 4.95, 11.813], [9.103, 5.544, 11.141], [7.524, 7.674, 7.182], [7.779, 2.079, 5.726], [0.487, 0.898, 7.553], [7.093, 9.013, 9.518], [9.477, 5.618, 12.684], [7.997, 10.326, 7.433], [5.934, 3.531, 6.708], [3.774, 6.914, 6.137], [8.226, 2.94, 9.645], [2.15, 2.238, 11.276], [1.143, 8.421, 11.575], [7.532, 3.424, 6.649], [3.758, 8.989, 13.048], [3.947, 5.738, 8.888], [5.308, 9.598, 5.777], [4.627, 8.132, 5.426], [0.841, 7.464, 6.529], [4.285, 0.281, 5.36], [6.763, 2.915, 10.399], [5.851, 0.074, 12.083], [9.768, 10.103, 11.269], [9.733, 1.19, 11.603], [4.343, 5.45, 5.673], [10.302, 6.915, 9.102], [6.142, 6.192, 10.818], [8.978, 4.176, 10.35], [9.296, 9.182, 15.927], [2.408, 3.663, 12.064], [3.036, 6.029, 10.124], [8.836, 1.306, 12.936], [1.712, 0.873, 5.295], [8.789, 8.004, 14.955], [4.186, 0.897, 14.178], [3.669, 3.098, 21.827], [0.508, 8.701, 16.811], [10.403, 6.881, 17.787], [8.87, 8.344, 23.781], [0.948, 10.125, 19.671], [10.167, 3.093, 23.41], [2.255, 8.346, 22.309], [4.919, 3.094, 23.411], [6.39, 10.094, 22.019], [3.002, 1.222, 18.051], [8.313, 0.727, 17.476], [8.919, 6.593, 21.824], [6.957, 5.967, 16.827], [8.869, 1.346, 23.781], [10.166, 6.593, 23.409], [10.168, 10.093, 23.41], [7.504, 1.344, 22.306], [4.809, 6.199, 20.025], [5.473, 4.954, 15.92], [6.266, 2.898, 19.376], [10.408, 3.066, 17.652], [8.919, 10.093, 21.824], [3.621, 8.347, 23.785], [3.744, 5.895, 16.099], [1.498, 8.18, 20.211], [3.62, 4.85, 23.786], [2.254, 4.847, 22.31], [4.308, 8.635, 17.848], [4.262, 7.824, 15.778], [0.811, 4.844, 23.832], [3.62, 1.347, 23.784], [8.87, 4.845, 23.782], [1.142, 6.596, 22.021], [8.277, 3.166, 19.082], [8.92, 3.094, 21.823], [6.063, 8.343, 23.83], [6.133, 4.729, 20.176], [6.392, 3.093, 22.021], [10.072, 6.902, 15.114], [4.918, 10.093, 23.411], [10.167, 3.026, 19.585], [4.838, 8.17, 19.972], [6.062, 1.344, 23.832], [8.852, 8.268, 13.349], [1.141, 3.094, 22.022], [1.141, 10.096, 22.022], [7.505, 4.844, 22.306], [7.808, 8.438, 20.273], [2.254, 1.345, 22.31], [9.171, 7.049, 19.541], [3.402, 2.62, 16.8], [7.504, 8.344, 22.306], [5.139, 10.304, 20.121], [1.52, 8.8, 15.055], [6.108, 9.746, 18.483], [3.669, 10.095, 21.826], [4.918, 6.593, 23.41], [6.39, 6.593, 22.019], [3.67, 6.597, 21.826], [10.495, 5.19, 19.757], [3.894, 10.326, 16.734], [0.812, 8.344, 23.834], [6.98, 1.111, 20.236], [9.826, 9.005, 18.846], [8.207, 10.262, 19.142], [4.601, 1.666, 19.365], [5.553, 7.548, 11.443], [0.812, 1.343, 23.834], [7.422, 7.369, 15.541], [6.062, 4.843, 23.832], [7.633, 6.421, 18.633], [1.842, 1.485, 19.95], [8.329, 2.574, 16.866], [7.253, 9.037, 11.605], [0.351, 6.932, 13.205], [2.085, 5.312, 17.07], [6.304, 2.921, 17.423], [9.819, 0.964, 19.802], [7.708, 3.555, 12.879], [3.386, 9.474, 14.826], [7.179, 2.115, 15.029], [3.308, 7.795, 11.382], [0.993, 4.96, 14.101], [9.512, 2.945, 14.992], [1.227, 10.45, 17.684], [3.347, 9.947, 19.174], [2.994, 5.268, 19.938], [4.993, 2.771, 15.391], [8.39, 4.729, 16.536], [1.638, 6.321, 18.875], [0.063, 4.78, 16.085], [2.394, 7.864, 17.693], [4.824, 6.464, 17.937], [7.774, 6.468, 10.887]]}, "structure_after_r2SCAN": {"cell_angstrom": [10.5, 10.5, 29.0], "elements": "O Si O Si O O O O O O Si O Si O O O O Si O Si O O O Si O O Si O O O O Si Si Si O O Si O Si O O O O O O O Si Si Si O Si O Si Si O Si O O O O Si O Si Si O O O O O O Si O O Hf O O Hf Hf Hf Hf O Hf O O Hf O Hf Hf Hf Hf O Hf O O O Hf O O Hf Hf O O O O O O O O O O O Hf Hf O O O O O Hf O Hf Hf O Hf Hf O O O Hf O O O O O O O Hf O O O O O O O Zr Y Zr O O O O Zr O Y O O O O O Y O Zr Y O O O", "tags": "0111001110100100101001000110011000001110001100011101000001111011111110112112122221121222211112211221122221221212112122212112111222211211111212111111111111111111111111", "positions_angstrom": [[3.092, 1.121, 7.532], [0.472, 9.317, 10.353], [5.532, 5.849, 9.387], [6.295, 3.404, 11.829], [2.183, 6.984, 5.741], [3.866, 6.94, 7.782], [1.841, 2.224, 9.565], [10.037, 8.481, 9.329], [3.237, 1.222, 11.524], [9.058, 6.115, 8.45], [4.544, 0.941, 12.496], [5.565, 9.463, 7.374], [1.804, 0.98, 8.498], [10.433, 6.233, 10.57], [3.583, 2.873, 5.718], [0.832, 9.074, 6.38], [8.983, 1.648, 10.164], [8.568, 6.41, 6.94], [1.63, 10.143, 9.517], [7.041, 9.083, 7.936], [3.903, 4.361, 8.015], [2.429, 6.387, 12.684], [1.005, 6.893, 8.053], [4.42, 4.039, 6.501], [9.868, 6.897, 6.05], [3.442, 4.47, 14.241], [8.221, 2.348, 13.808], [9.535, 0.22, 5.372], [8.294, 2.97, 8.001], [0.619, 1.827, 11.843], [5.185, 2.515, 12.588], [8.001, 0.454, 5.904], [0.483, 0.132, 6.106], [3.167, 1.306, 5.927], [6.786, 10.088, 5.166], [8.024, 4.979, 6.317], [2.357, 4.788, 13.097], [5.739, 4.915, 11.807], [9.06, 5.506, 11.152], [7.524, 7.674, 7.182], [7.779, 2.079, 5.726], [0.487, 0.898, 7.553], [7.088, 8.99, 9.51], [9.402, 5.612, 12.69], [7.997, 10.326, 7.433], [5.934, 3.531, 6.708], [3.774, 6.914, 6.137], [8.19, 2.937, 9.627], [2.054, 2.274, 11.192], [1.152, 8.369, 11.467], [7.532, 3.424, 6.649], [3.619, 9.237, 12.75], [3.947, 5.738, 8.888], [5.308, 9.598, 5.777], [4.627, 8.132, 5.426], [0.841, 7.464, 6.529], [4.285, 0.281, 5.36], [6.696, 2.943, 10.303], [5.782, 0.082, 11.964], [9.848, 10.103, 11.2], [9.69, 1.165, 11.528], [4.343, 5.45, 5.673], [10.296, 6.905, 9.102], [6.114, 6.17, 10.85], [8.995, 4.134, 10.348], [9.098, 9.093, 15.701], [2.353, 3.725, 11.868], [2.981, 6.006, 10.084], [8.718, 1.145, 12.815], [1.712, 0.873, 5.295], [8.644, 7.911, 14.706], [4.049, 0.853, 14.061], [3.364, 2.92, 21.526], [0.305, 8.484, 16.5], [10.17, 6.7, 17.553], [8.564, 8.167, 23.48], [0.727, 9.942, 19.342], [9.861, 2.916, 23.109], [1.95, 8.168, 22.008], [4.613, 2.916, 23.11], [6.085, 9.916, 21.718], [2.749, 1.115, 17.77], [8.076, 0.561, 17.236], [8.614, 6.415, 21.523], [6.829, 5.847, 16.497], [8.564, 1.169, 23.48], [9.861, 6.415, 23.108], [9.862, 9.915, 23.109], [7.198, 1.166, 22.005], [4.56, 6.054, 19.751], [5.288, 4.877, 15.752], [6.037, 2.74, 19.1], [10.216, 2.911, 17.443], [8.613, 9.915, 21.523], [3.315, 8.169, 23.484], [3.536, 5.813, 15.89], [1.285, 7.998, 19.903], [3.315, 4.673, 23.484], [1.949, 4.669, 22.009], [4.073, 8.507, 17.579], [4.075, 7.739, 15.486], [0.505, 4.666, 23.531], [3.315, 1.169, 23.483], [8.565, 4.668, 23.481], [0.836, 6.418, 21.72], [8.059, 2.987, 18.841], [8.615, 2.916, 21.522], [5.758, 8.165, 23.528], [5.889, 4.578, 19.896], [6.086, 2.916, 21.72], [9.93, 6.843, 14.97], [4.612, 9.915, 23.11], [9.959, 2.849, 19.37], [4.56, 8.025, 19.724], [5.757, 1.166, 23.531], [8.82, 8.24, 13.13], [0.836, 2.916, 21.721], [0.836, 9.918, 21.72], [7.199, 4.666, 22.005], [7.536, 8.256, 19.975], [1.948, 1.167, 22.009], [8.93, 6.87, 19.279], [3.201, 2.518, 16.565], [7.198, 8.167, 22.005], [4.872, 10.15, 19.838], [1.328, 8.574, 14.672], [5.825, 9.584, 18.2], [3.364, 9.917, 21.525], [4.612, 6.415, 23.109], [6.085, 6.416, 21.718], [3.364, 6.419, 21.524], [10.272, 5.012, 19.521], [3.624, 10.205, 16.475], [0.507, 8.166, 23.532], [6.724, 0.935, 19.949], [9.599, 8.821, 18.589], [7.99, 10.088, 18.89], [4.363, 1.512, 19.07], [5.539, 7.529, 11.491], [0.507, 1.165, 23.533], [7.255, 7.255, 15.193], [5.757, 4.665, 23.531], [7.414, 6.245, 18.337], [1.565, 1.347, 19.657], [8.161, 2.419, 16.673], [7.22, 9.073, 11.577], [0.364, 6.964, 13.07], [1.869, 5.151, 16.81], [6.109, 2.787, 17.17], [9.586, 0.776, 19.543], [7.632, 3.449, 12.757], [3.192, 9.399, 14.581], [7.04, 1.972, 14.848], [3.32, 7.815, 11.227], [0.957, 4.982, 13.901], [9.411, 2.761, 14.82], [0.991, 10.257, 17.365], [3.076, 9.806, 18.889], [2.762, 5.084, 19.645], [4.836, 2.696, 15.186], [8.212, 4.578, 16.228], [1.403, 6.134, 18.593], [-0.114, 4.614, 15.797], [2.165, 7.675, 17.345], [4.548, 6.358, 17.699], [7.732, 6.401, 10.848]]}, "run_times": ["melt and quench of 2 cells with the learned potential PET-MAD, 64 runs (166 atoms): 2,063 to 6,118 s each on 4 vCPUs (AMD EPYC, Intel Xeon).", "r²SCAN relaxation, 128 runs (166 atoms): 125 to 1,102 s each on 16 vCPUs (AMD EPYC, Intel Xeon).", "HSE06 single point, 4 runs (166 atoms): 423 to 1,475 s each on 16 vCPUs (AMD EPYC, Intel Xeon)."]}